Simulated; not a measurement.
{"formula": "Ca2Au15Sn2", "space_group": "R-3m", "property": "orbital make-up of the electronic states", "method": {"name": "r²SCAN, with Löwdin's projections of the states", "program": "our DFT code", "known_error": "In our tests on 61 crystals, our DFT code and VASP agreed within 0.05 eV on a centre and 1 point on a share nine times in ten, but another choice of orbitals often changes a share by 10 to 60% of itself, and typically moves a centre by 0.1 eV, or by 0.3 for an early metal's d and 0.7 for a metal's p."}, "notes": ["Our DFT code projects the states on free atoms' orbitals, made orthogonal by Löwdin's method, and our own script averages over energy, so counts and shares are approximate.", "A shell's centre is the mean energy of the middle 80% of its filled states, over all its element's atoms, and its marks are the means around their 10% and 90% points. Its count includes its share of the bonds, so a formally empty shell has one too.", "Energies are from the Fermi level, and states are counted down to −12 eV, or −17 for Sn 5s and Sn 5p. A shell may have gaps between its marks, so its centre is a mean and needn't be a level. Weight in a distant band can pull a mark far out, and the centre too.", "Densities of states are of both spins, and are converged to about 5%, except beside narrow peaks and in dips. Those at the Fermi level are averaged over about 0.1 eV, so beside a steep edge they take in its tail.", "The empty d shell of Ca is projected on for the shares, and not for the counts.", "The d shell of Ca is wide enough to take in part of the neighbours' states, so its weight at the Fermi level can be too high.", "These states are calculated without spin–orbit coupling, which would split Au 5d and Sn 5p."], "caution": "Some of these results are doubtful; see the notes after them.", "structure": {"cell": {"a": 9.775, "c": 13.93}, "sites": [["Ca", "6c", 0, 0, 0.3561], ["Au", "9d", 0.5, 0, 0.5], ["Au", "18f", 0.3409, 0, 0], ["Au", "18h", 0.1627, 0.8373, 0.5029], ["Sn", "6c", 0, 0, 0.1025]], "relaxed_in": "r²SCAN", "starting_structure": "a calculated one from the Alexandria database"}, "values": {"filled_shells": {"Au 5d": {"electrons_per_atom": 9.8, "centre_eV": -4.49, "lower_mark_eV": -6.4, "upper_mark_eV": -2.6}, "Sn 5s": {"electrons_per_atom": 1.7, "centre_eV": -7.14, "lower_mark_eV": -9.8, "upper_mark_eV": -2.1}, "Sn 5p": {"electrons_per_atom": 2.8, "centre_eV": -3.35, "lower_mark_eV": -7.1, "upper_mark_eV": -0.4}}, "states_at_the_fermi_level_per_eV_per_atom": 0.33, "mean_states_per_eV_per_atom_in_ranges_from_the_fermi_level": {"−1.5 to 0 eV": 0.3, "−0.3 to 0 eV": 0.33, "0 to 0.3 eV": 0.33, "0 to 1.5 eV": 0.34}, "shares_at_the_fermi_level_percent": {"Au 5d": 23, "Sn 5p": 21, "Ca 3d": 9, "Sn 5s": 1, "the rest": 46}, "states_at_the_fermi_level_per_eV_per_atom_of_its_element": {"Ca 3d": 0.28, "Au 5d": 0.097, "Sn 5s": 0.041, "Sn 5p": 0.65}}, "ground_state": {"method": "r²SCAN", "program": "our DFT code", "energy_above_hull_meV_per_atom": 35, "magnetic_order": "none"}, "notes_on_the_results": {"notes": ["Within 1.5 eV of the Fermi level the density of states, per eV and atom and averaged over about 0.1 eV, is highest (0.42) at +0.80 eV. Within 1.5 eV of the Fermi level it is lowest (0.23) at −1.15 eV.", "The rest of the states lies in shells that aren't named, such as most elements' outer s, or in no orbital, as between the atoms. At the Fermi level it is so large that the named shells are a poor description. Most metals' empty p shells aren't projected on, so their neighbours' counts and shares take in part of that weight."]}, "run_times": {"this_property": ["Our DFT code, r²SCAN single point with density of states, 2 runs (19 atoms, 5×5×5 k-mesh, 9×9×9 k-mesh for the density of states): 73 to 75 s each on 16 vCPUs (Intel Xeon).", "Of these, the runs added for the analysis of the shells (methods run: r²SCAN) used 19 vCPU-minutes.", "Of these, the runs added for the analysis of the Fermi level (methods run: r²SCAN) used 20 vCPU-minutes.", "A calculation may also rest on runs that weren't added for it."]}}